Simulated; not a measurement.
{"formula": "Tl2Ge2S5", "space_group": "C2/c", "property": "effective masses", "method": {"name": "r²SCAN+rVV10 without spin–orbit coupling or phonons, as the bare bands' conductivity masses, averaged over each edge's carriers at 300 K", "program": "The DFT code and BoltzTraP2 26.3.1", "known_error": "In our tests against HSE06 with spin–orbit coupling, r²SCAN's mean masses were 8% off for the electrons of 12 semiconductors and 13% off for the holes of nine, which were mostly too light."}, "notes": ["A carrier's mass is the harmonic mean over directions.", "The distance to the next band is the least at one k-point, among the states within 0.1 eV of the edge.", "Spin–orbit coupling on its heavy atoms can change the masses markedly.", "Coordinates of k are in the reciprocal axes of the conventional cell.", "The remaining notes are on the crystal's structure and ground state.", "The gap in r²SCAN+rVV10 is typically 20 to 30% too narrow, by our tests."], "caution": "The crystal's structure or ground state is in some doubt; see the notes after the results.", "structure": {"cell": {"a": 14.975, "b": 14.955, "c": 8.754, "beta": 107.13}, "sites": [["Tl", "8f", 0.1375, 0.0637, 0.1087], ["Tl", "8f", 0.1705, 0.3697, 0.394], ["Ge", "8f", 0.0678, 0.2027, 0.6125], ["Ge", "8f", 0.1076, 0.3736, 0.9104], ["S", "4e", 0, 0.5368, 0.25], ["S", "4e", 0, 0.8894, 0.25], ["S", "8f", 0.0438, 0.2849, 0.0554], ["S", "8f", 0.1205, 0.1221, 0.4572], ["S", "8f", 0.18, 0.2873, 0.7714], ["S", "8f", 0.2139, 0.4535, 0.0718]], "relaxed_in": "r²SCAN+rVV10", "starting_structure": "a measured one from the Crystallography Open Database"}, "values": {"electron_mass_mₑ": 1.1, "electron_masses_by_direction_mₑ": {"at 4° from a": 0.77, "along b": 0.82, "at 4° from the normal to the ab plane": 5.2}, "electron_density_of_states_mass_mₑ": 3.0, "effective_density_of_conduction_states_at_300_K_per_cm3": 1.3e+20, "conduction_bottom_at": "zone-boundary point k = (0.5, 0.5, −0.5)", "distance_to_the_next_conduction_band_eV": 0.06, "hole_mass_mₑ": 1.5, "hole_masses_by_direction_mₑ": {"along b": 1.0, "at 18° from c": 1.6, "at 18° from the normal to the bc plane": 3.1}, "hole_density_of_states_mass_mₑ": 2.3, "effective_density_of_valence_states_at_300_K_per_cm3": 8.6e+19, "valence_top_at": "near k = (0.13, 0, 0.28)", "distance_to_the_next_valence_band_eV": 0.06}, "ground_state": {"method": "r²SCAN+rVV10", "program": "dft", "energy_above_hull_meV_per_atom": 0, "magnetic_order": "none"}, "notes_on_the_results": {"notes": ["The remaining notes are on the crystal's structure and ground state.", "Learned potentials relaxed some other structures of this formula and put them higher, and DFT didn't calculate them, so one may still be lower."]}, "run_times": {"this_property": ["r²SCAN+rVV10 single point with band energies, 7 runs (36 atoms, 12 k-points): from 10 s (bands at 1 k-point) to 2.1 min (bands at 320 k-points) on 16 vCPUs (AMD EPYC), summing to 8.1 min.", "BoltzTraP2, band interpolation and Boltzmann transport (36 atoms, 12 bands, 473 irreducible k-points): 10 s on 4 vCPUs (Intel Xeon).", "Together these used 2.2 vCPU-hours."]}}